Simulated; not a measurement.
{"formula": "Ba2AgGa", "space_group": "R3m", "property": "Bader charges", "method": {"name": "r²SCAN+rVV10, with Bader's analysis of the density", "program": "our DFT code", "known_error": "In our tests on over 100 crystals, our DFT code's and VASP's mean charges of an element differed by 0.01 e in the median, and by about 0.3 e at most, in perchlorates, where our DFT code's match a calculation with all the electrons."}, "notes": ["A Bader charge is not an oxidation state: in a salt it's usually smaller, and in an alloy it also counts how the atoms share the space.", "Our own script averages the atoms' charges, and gives any maximum of the density on a bond between two like atoms of a non-metal or metalloid to those atoms."], "caution": "Some of these results are doubtful; see the notes after them.", "structure": {"cell": {"a": 4.729, "c": 24.636}, "sites": [["Ba", "3a", 0, 0, 0], ["Ba", "3a", 0, 0, 0.1685], ["Ag", "3a", 0, 0, 0.4175], ["Ga", "3a", 0, 0, 0.7509]], "relaxed_in": "r²SCAN+rVV10", "starting_structure": "a calculated one from the Alexandria database"}, "values": {"mean_charges_e": null}, "ground_state": {"method": "r²SCAN+rVV10", "program": "our DFT code", "energy_above_hull_meV_per_atom": 52, "magnetic_order": "ferromagnetic", "kind_of_order_is_decided_in_this_method": false}, "notes_on_the_results": {"notes": ["A run for this analysis departs from the ground state's: a moment differs by 0.17 μB. So one of the two isn't converged, or they are in different states. For that reason its figures, which follow, don't count as the crystal's values.", "Bader charges, in e, as each element's mean: Ba +0.89, Ag −0.86 and Ga −0.91.", "The atoms' regions have mean volumes, in Å³, of: Ba 46.4, Ag 30.6 and Ga 35.7.", "The remaining notes are on the crystal's structure and ground state.", "The magnetic order is undecided, since no order with opposed spins was tried. DFT often gives a metal weak moments that the real one lacks, so this one's may not be real."]}, "run_times": {"this_property": ["Our DFT code, r²SCAN+rVV10 single point with Bader charges, 2 runs (4 atoms, 1,372 k-points, spin-polarised): 61 to 66 s each on 16 vCPUs (AMD EPYC)."]}}